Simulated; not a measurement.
{"material": "amorphous La₀.₅Ta₀.₅O₁.₇₁N₀.₁₉ on InAs", "family": "amorphous insulators on silicon, germanium and other cubic channels", "design": {"channel": "InAs", "host": "La", "guest": "Ta", "share": 0.5, "nitrogen": 0.1}, "what": "one periodic stack of amorphous La₀.₅Ta₀.₅O₁.₇₁N₀.₁₉ and InAs(001), with two interfaces", "formula": "In48La24Ta24As40N10O93", "method": "A stack is periodic, with two abrupt interfaces on InAs(001), and has no native oxide, interlayer, hydrogen or fixed charge. Both of the channel's faces end in In. The insulator has just enough extra anions to take the electrons of the faces' cut bonds. The insulator was melted and quenched between the faces by the learned potential PET-MAD, with every mass set to 25 u, under restraints that keep the channel whole, its back bonds free of anions, the anions apart and the film unpolarised. Then r²SCAN relaxed it for up to about eight steps at one k-point, with the channel's inner planes held, and lined up the two sides by the potentials at their atoms. The insulator's edges are medians over 6 cells of the glass alone, which PET-MAD quenched and r²SCAN relaxed. They are from PBE0 with 1/ε∞ of exact exchange, in one snapshot of PET-MAD's zero-point and 300 K vibrations. The channel's edges are HSE06's at r²SCAN's lattice, with the valence edge raised as spin–orbit coupling raises r²SCAN's. The code is our DFT code, but for the channel's lattice and spin–orbit shift and the glass's ε∞, which are VASP's.", "check_against_measurements": {"summary": "This method failed its check, against internal photoemission from one group on 12 channels and photoemission from seven groups on silicon. Between channels, a change in the insulator's conduction edge over the channel's valence edge was 0.68 eV off (root mean square), where 0.5 was allowed and predicting no change gives 0.70. A change of insulator was 0.69 eV off for electrons, against 0.64, and 0.87 for holes, against 0.92. Without silica, both were about twice as far off as predicting no change. Against internal photoemission, the conduction edges of insulators other than silica lay 0.5 eV too low on silicon, on average, and 0.5 eV too high on germanium. Barriers for holes were 0.7 eV too high on average, and Al₂O₃'s and HfO₂'s on silicon 0.9 to 2.3 eV too high. Nine of the alloy channels weren't compared, SiGe among them. The channel's gap, which the barrier for electrons subtracts, is unchecked, as are the density, the permittivity and the bonds.", "properties": {}}, "caveats": ["The potential feels no long-range field, and it sets where the ions near the interface end up, and so the interface's dipole. Melting eight pairs again in r²SCAN moved their mean barriers by up to 0.7 eV, and the standard errors leave that out.", "A stack has a gap if r²SCAN gives it over 0.3 eV at its one k-point. The others are averaged in, and the mean is unsound if they are the majority.", "By our own rule, a cell is partly crystallised if its cations' strongest Bragg peak is over half a perfect crystal's. Glassy ones have 0.15 to 0.4 of it, and some lie between.", "The hybrid's gaps of these glasses can miss those of real films by about 2 eV either way. Silica's is 9.9 eV against a measured 8.9 (Afanas'ev and Stesmans, 2000)."], "this_stack": {"electron_barrier_ev": 2.92, "hole_barrier_ev": 1.775, "r2scan_gap_at_one_k_point_ev": 1.173}, "mean_of_all_stacks": {"electron_barrier_ev": 3.13, "hole_barrier_ev": 1.565, "percent_with_a_gap": 100.0}, "partly_crystallised": false, "strongest_bragg_peak_of_the_cations": 0.25, "mean_atom_of_the_channel_faces": {"bonds_to_insulator_anions": 2.188, "bonds_to_insulator_cations": 0.0, "bonds_along_the_face": 0.0, "share_with_under_four_bonds": 0.125}, "largest_force_left_ev_angstrom": 0.955, "quench_ps": 13.8, "structure_from_learned_potential": {"lattice_angstrom": [[12.219, 0.0, 0.0], [0.0, 12.219, 0.0], [0.0, 0.0, 33.009]], "sites_fractional": [["In", 0.0113, 0.0065, 0.4659], ["In", 0.2439, 0.2618, 0.4498], ["In", 0.0151, 0.4977, 0.4576], ["In", 0.2336, 0.7015, 0.4778], ["In", 0.5083, 0.015, 0.4539], ["In", 0.804, 0.2891, 0.4802], ["In", 0.4959, 0.4798, 0.4486], ["In", 0.7735, 0.7834, 0.4683], ["As", 0.1239, 0.3849, 0.4054], ["As", 0.3771, 0.1317, 0.4117], ["As", 0.1375, 0.8654, 0.4257], ["As", 0.3778, 0.6362, 0.4162], ["As", 0.6507, 0.361, 0.4202], ["As", 0.8798, 0.1368, 0.4243], ["As", 0.6383, 0.8834, 0.4149], ["As", 0.8776, 0.6347, 0.4217], ["In", 0.9949, 0.2462, 0.369], ["In", 0.2469, 0.9923, 0.3714], ["In", 0.0059, 0.7561, 0.3729], ["In", 0.2612, 0.513, 0.3671], ["In", 0.5115, 0.256, 0.369], ["In", 0.7594, 0.0129, 0.3705], ["In", 0.5065, 0.7571, 0.3695], ["In", 0.7556, 0.5047, 0.3719], ["As", 0.125, 0.125, 0.3239], ["As", 0.375, 0.375, 0.3239], ["As", 0.125, 0.625, 0.3239], ["As", 0.375, 0.875, 0.3239], ["As", 0.625, 0.125, 0.3239], ["As", 0.875, 0.375, 0.3239], ["As", 0.625, 0.625, 0.3239], ["As", 0.875, 0.875, 0.3239], ["In", 0.0, 0.0, 0.2776], ["In", 0.25, 0.25, 0.2776], ["In", 0.0, 0.5, 0.2776], ["In", 0.25, 0.75, 0.2776], ["In", 0.5, 0.0, 0.2776], ["In", 0.75, 0.25, 0.2776], ["In", 0.5, 0.5, 0.2776], ["In", 0.75, 0.75, 0.2776], ["As", 0.125, 0.375, 0.2313], ["As", 0.375, 0.125, 0.2313], ["As", 0.125, 0.875, 0.2313], ["As", 0.375, 0.625, 0.2313], ["As", 0.625, 0.375, 0.2313], ["As", 0.875, 0.125, 0.2313], ["As", 0.625, 0.875, 0.2313], ["As", 0.875, 0.625, 0.2313], ["In", 0.0, 0.25, 0.1851], ["In", 0.25, 0.0, 0.1851], ["In", 0.0, 0.75, 0.1851], ["In", 0.25, 0.5, 0.1851], ["In", 0.5, 0.25, 0.1851], ["In", 0.75, 0.0, 0.1851], ["In", 0.5, 0.75, 0.1851], ["In", 0.75, 0.5, 0.1851], ["As", 0.125, 0.125, 0.1388], ["As", 0.375, 0.375, 0.1388], ["As", 0.125, 0.625, 0.1388], ["As", 0.375, 0.875, 0.1388], ["As", 0.625, 0.125, 0.1388], ["As", 0.875, 0.375, 0.1388], ["As", 0.625, 0.625, 0.1388], ["As", 0.875, 0.875, 0.1388], ["In", 0.9912, 0.0097, 0.0934], ["In", 0.2419, 0.2608, 0.0926], ["In", 0.9995, 0.5038, 0.0918], ["In", 0.2489, 0.7472, 0.0942], ["In", 0.5022, 0.0002, 0.0941], ["In", 0.747, 0.2514, 0.0908], ["In", 0.5011, 0.4974, 0.0903], ["In", 0.7457, 0.7538, 0.0915], ["As", 0.1283, 0.3899, 0.0437], ["As", 0.3776, 0.1334, 0.0492], ["As", 0.1091, 0.869, 0.0506], ["As", 0.368, 0.6243, 0.0454], ["As", 0.6194, 0.3659, 0.0388], ["As", 0.8667, 0.1248, 0.0424], ["As", 0.6215, 0.882, 0.0453], ["As", 0.8708, 0.6277, 0.0433], ["In", 0.9905, 0.2669, 0.0017], ["In", 0.267, 0.9767, 0.0186], ["In", 0.95, 0.795, 0.9984], ["In", 0.2412, 0.5274, 0.9892], ["In", 0.5066, 0.2124, 0.9915], ["In", 0.7395, 0.0017, 0.9908], ["In", 0.4758, 0.7672, 0.0028], ["In", 0.7578, 0.4865, 0.9948], ["O", 0.3602, 0.889, 0.978], ["O", 0.2994, 0.1162, 0.9164], ["O", 0.6361, 0.4766, 0.819], ["La", 0.5628, 0.6525, 0.6814], ["La", 0.5082, 0.2897, 0.6983], ["O", 0.6239, 0.6275, 0.5655], ["La", 0.6845, 0.8145, 0.829], ["La", 0.3353, 0.4726, 0.6309], ["N", 0.288, 0.9356, 0.6031], ["La", 0.9296, 0.9038, 0.5607], ["O", 0.508, 0.9508, 0.6088], ["Ta", 0.2826, 0.4556, 0.5177], ["N", 0.4434, 0.5205, 0.7181], ["O", 0.1481, 0.1637, 0.7244], ["La", 0.4794, 0.9525, 0.9225], ["Ta", 0.7462, 0.1649, 0.5867], ["O", 0.2769, 0.9711, 0.7413], ["N", 0.208, 0.4591, 0.7635], ["Ta", 0.3855, 0.8162, 0.6097], ["O", 0.2264, 0.5639, 0.686], ["O", 0.169, 0.7369, 0.5346], ["O", 0.8207, 0.8253, 0.777], ["O", 0.3489, 0.83, 0.8951], ["La", 0.733, 0.4737, 0.8821], ["O", 0.0044, 0.3179, 0.7713], ["O", 0.4131, 0.0173, 0.8116], ["O", 0.4339, 0.4505, 0.8774], ["N", 0.383, 0.2996, 0.9537], ["La", 0.5958, 0.4365, 0.5842], ["Ta", 0.2257, 0.2482, 0.9333], ["Ta", 0.7003, 0.7493, 0.93], ["O", 0.5956, 0.0799, 0.9647], ["O", 0.3582, 0.391, 0.4741], ["N", 0.5541, 0.7547, 0.9458], ["La", 0.1751, 0.8071, 0.9228], ["Ta", 0.2941, 0.1017, 0.713], ["O", 0.9155, 0.4108, 0.497], ["O", 0.4382, 0.7938, 0.6619], ["O", 0.1002, 0.1619, 0.8096], ["O", 0.4604, 0.7755, 0.5594], ["O", 0.5561, 0.5095, 0.5071], ["O", 0.6871, 0.6727, 0.8771], ["Ta", 0.0463, 0.469, 0.7697], ["O", 0.1861, 0.3338, 0.52], ["Ta", 0.0243, 0.1489, 0.7595], ["La", 0.1138, 0.8264, 0.7546], ["O", 0.0382, 0.0454, 0.6098], ["O", 0.9553, 0.1274, 0.8826], ["O", 0.6533, 0.377, 0.6479], ["N", 0.8657, 0.7938, 0.6272], ["O", 0.2517, 0.6042, 0.8578], ["O", 0.7617, 0.9966, 0.8199], ["O", 0.3755, 0.2356, 0.8351], ["Ta", 0.5214, 0.6548, 0.5252], ["O", 0.1827, 0.2724, 0.8792], ["O", 0.747, 0.0632, 0.6395], ["O", 0.8346, 0.2405, 0.6292], ["O", 0.2799, 0.7001, 0.6081], ["La", 0.2294, 0.0811, 0.8498], ["Ta", 0.4557, 0.4268, 0.932], ["O", 0.0387, 0.6757, 0.8858], ["La", 0.613, 0.9141, 0.5532], ["Ta", 0.0906, 0.4971, 0.66], ["La", 0.8419, 0.6412, 0.7486], ["O", 0.3676, 0.2071, 0.7413], ["O", 0.6026, 0.7494, 0.4935], ["O", 0.1167, 0.9833, 0.8947], ["Ta", 0.7649, 0.6897, 0.5987], ["O", 0.5043, 0.7799, 0.8273], ["La", 0.0495, 0.2232, 0.6447], ["N", 0.7862, 0.5245, 0.6061], ["O", 0.8523, 0.051, 0.9434], ["O", 0.3862, 0.5545, 0.9501], ["O", 0.7765, 0.6026, 0.9454], ["O", 0.3726, 0.431, 0.5619], ["La", 0.7585, 0.3186, 0.7796], ["Ta", 0.99, 0.7896, 0.6593], ["O", 0.0255, 0.2663, 0.5718], ["O", 0.2857, 0.7149, 0.7511], ["O", 0.4252, 0.0791, 0.679], ["O", 0.8964, 0.3948, 0.9759], ["O", 0.141, 0.155, 0.4788], ["N", 0.0916, 0.1703, 0.9568], ["Ta", 0.1568, 0.9697, 0.6308], ["O", 0.8067, 0.316, 0.7019], ["La", 0.7579, 0.103, 0.8797], ["La", 0.593, 0.9632, 0.6759], ["O", 0.3619, 0.6094, 0.5119], ["O", 0.776, 0.0338, 0.5598], ["Ta", 0.1242, 0.677, 0.5838], ["O", 0.6861, 0.8858, 0.8973], ["La", 0.4326, 0.67, 0.8759], ["O", 0.8644, 0.1512, 0.7745], ["O", 0.9472, 0.1479, 0.6988], ["O", 0.6083, 0.3962, 0.7457], ["Ta", 0.7937, 0.1565, 0.6836], ["Ta", 0.4923, 0.1424, 0.8257], ["La", 0.4212, 0.8499, 0.7692], ["O", 0.8925, 0.888, 0.4903], ["O", 0.1686, 0.3661, 0.6618], ["O", 0.789, 0.2831, 0.8523], ["O", 0.2332, 0.1453, 0.568], ["N", 0.0009, 0.9895, 0.7662], ["O", 0.6472, 0.1614, 0.7021], ["O", 0.9566, 0.4191, 0.6437], ["O", 0.0257, 0.9047, 0.9575], ["O", 0.1388, 0.6519, 0.9649], ["O", 0.1596, 0.544, 0.491], ["Ta", 0.1168, 0.1827, 0.5372], ["Ta", 0.0092, 0.0514, 0.9296], ["O", 0.4091, 0.5431, 0.7977], ["O", 0.977, 0.6501, 0.5663], ["Ta", 0.3031, 0.5638, 0.7371], ["O", 0.0522, 0.6559, 0.6476], ["O", 0.1732, 0.4025, 0.9467], ["O", 0.5568, 0.0965, 0.8742], ["O", 0.0258, 0.0533, 0.5281], ["O", 0.2193, 0.0996, 0.6561], ["O", 0.5226, 0.0247, 0.513], ["La", 0.001, 0.5271, 0.9396], ["O", 0.1052, 0.8978, 0.6794], ["O", 0.9167, 0.4499, 0.8875], ["O", 0.0157, 0.5156, 0.7144], ["O", 0.6089, 0.4246, 0.9372], ["O", 0.7703, 0.2702, 0.5433], ["La", 0.2852, 0.4127, 0.8306], ["O", 0.4161, 0.2977, 0.6372], ["O", 0.042, 0.6423, 0.7836], ["O", 0.6558, 0.751, 0.6306], ["O", 0.5642, 0.8565, 0.7296], ["O", 0.5988, 0.1831, 0.5904], ["O", 0.5041, 0.5451, 0.6273], ["O", 0.7728, 0.7794, 0.5514], ["O", 0.1544, 0.7922, 0.825], ["O", 0.7845, 0.0072, 0.7172], ["O", 0.7919, 0.8298, 0.9704], ["La", 0.3993, 0.1228, 0.6065], ["La", 0.9846, 0.3021, 0.8525], ["Ta", 0.5511, 0.5182, 0.7737], ["O", 0.0824, 0.8302, 0.6059], ["Ta", 0.8437, 0.981, 0.7692], ["O", 0.9585, 0.7645, 0.714], ["O", 0.8811, 0.4871, 0.7844], ["O", 0.6016, 0.1966, 0.7939], ["O", 0.631, 0.6406, 0.7578], ["La", 0.9528, 0.4548, 0.5676], ["N", 0.1382, 0.5191, 0.5996], ["Ta", 0.7913, 0.4335, 0.6594], ["O", 0.7618, 0.5547, 0.6911], ["O", 0.0876, 0.4764, 0.8299], ["Ta", 0.1136, 0.6489, 0.8382]]}, "structure_after_r2scan": {"lattice_angstrom": [[12.219, 0.0, 0.0], [0.0, 12.219, 0.0], [0.0, 0.0, 33.009]], "sites_fractional": [["In", 0.0196, 0.9984, 0.4641], ["In", 0.2402, 0.2555, 0.452], ["In", 0.0095, 0.488, 0.4565], ["In", 0.2382, 0.6761, 0.4804], ["In", 0.4999, 0.0007, 0.4598], ["In", 0.7979, 0.2762, 0.479], ["In", 0.4732, 0.4577, 0.4573], ["In", 0.787, 0.768, 0.475], ["As", 0.1212, 0.3744, 0.4053], ["As", 0.3788, 0.125, 0.4142], ["As", 0.1441, 0.8588, 0.4239], ["As", 0.3755, 0.622, 0.4199], ["As", 0.6397, 0.3595, 0.4225], ["As", 0.8783, 0.1278, 0.4243], ["As", 0.6382, 0.8695, 0.4226], ["As", 0.8764, 0.629, 0.4212], ["In", 0.9894, 0.2404, 0.3691], ["In", 0.2458, 0.9915, 0.3721], ["In", 0.0057, 0.7559, 0.3737], ["In", 0.2555, 0.5073, 0.3686], ["In", 0.5083, 0.252, 0.3704], ["In", 0.7511, 0.0029, 0.3736], ["In", 0.5036, 0.7524, 0.373], ["In", 0.7496, 0.5004, 0.3735], ["As", 0.125, 0.125, 0.3239], ["As", 0.375, 0.375, 0.3239], ["As", 0.125, 0.625, 0.3239], ["As", 0.375, 0.875, 0.3239], ["As", 0.625, 0.125, 0.3239], ["As", 0.875, 0.375, 0.3239], ["As", 0.625, 0.625, 0.3239], ["As", 0.875, 0.875, 0.3239], ["In", 0.0, 0.0, 0.2776], ["In", 0.25, 0.25, 0.2776], ["In", 0.0, 0.5, 0.2776], ["In", 0.25, 0.75, 0.2776], ["In", 0.5, 0.0, 0.2776], ["In", 0.75, 0.25, 0.2776], ["In", 0.5, 0.5, 0.2776], ["In", 0.75, 0.75, 0.2776], ["As", 0.125, 0.375, 0.2313], ["As", 0.375, 0.125, 0.2313], ["As", 0.125, 0.875, 0.2313], ["As", 0.375, 0.625, 0.2313], ["As", 0.625, 0.375, 0.2313], ["As", 0.875, 0.125, 0.2313], ["As", 0.625, 0.875, 0.2313], ["As", 0.875, 0.625, 0.2313], ["In", 0.0, 0.25, 0.1851], ["In", 0.25, 0.0, 0.1851], ["In", 0.0, 0.75, 0.1851], ["In", 0.25, 0.5, 0.1851], ["In", 0.5, 0.25, 0.1851], ["In", 0.75, 0.0, 0.1851], ["In", 0.5, 0.75, 0.1851], ["In", 0.75, 0.5, 0.1851], ["As", 0.125, 0.125, 0.1388], ["As", 0.375, 0.375, 0.1388], ["As", 0.125, 0.625, 0.1388], ["As", 0.375, 0.875, 0.1388], ["As", 0.625, 0.125, 0.1388], ["As", 0.875, 0.375, 0.1388], ["As", 0.625, 0.625, 0.1388], ["As", 0.875, 0.875, 0.1388], ["In", 0.9935, 0.0071, 0.0919], ["In", 0.2402, 0.2622, 0.0926], ["In", 0.9959, 0.5064, 0.0903], ["In", 0.2474, 0.7485, 0.0927], ["In", 0.5006, 0.0006, 0.0934], ["In", 0.7469, 0.2514, 0.0898], ["In", 0.4987, 0.4984, 0.0889], ["In", 0.7462, 0.7525, 0.0911], ["As", 0.1254, 0.3879, 0.0434], ["As", 0.3742, 0.1335, 0.0496], ["As", 0.106, 0.8651, 0.0473], ["As", 0.3645, 0.6239, 0.0434], ["As", 0.6142, 0.3625, 0.038], ["As", 0.8622, 0.1196, 0.0421], ["As", 0.6206, 0.8807, 0.0453], ["As", 0.8605, 0.6233, 0.041], ["In", 0.9865, 0.2625, 0.002], ["In", 0.2618, 0.9805, 0.0163], ["In", 0.9349, 0.7916, 0.9973], ["In", 0.2359, 0.5207, 0.9874], ["In", 0.501, 0.206, 0.9905], ["In", 0.7296, 0.9967, 0.9885], ["In", 0.4757, 0.7691, 0.0015], ["In", 0.7443, 0.4795, 0.9886], ["O", 0.3714, 0.8995, 0.9802], ["O", 0.294, 0.1033, 0.9181], ["O", 0.6331, 0.4771, 0.8116], ["La", 0.5785, 0.5949, 0.6666], ["La", 0.4992, 0.265, 0.7075], ["O", 0.6589, 0.5951, 0.5547], ["La", 0.6639, 0.8192, 0.8231], ["La", 0.3415, 0.4416, 0.6303], ["N", 0.293, 0.9217, 0.6109], ["La", 0.9334, 0.8928, 0.5588], ["O", 0.5118, 0.928, 0.6158], ["Ta", 0.2551, 0.4401, 0.5311], ["N", 0.4383, 0.4958, 0.711], ["O", 0.1462, 0.1598, 0.727], ["La", 0.4626, 0.9562, 0.9188], ["Ta", 0.7369, 0.1437, 0.5853], ["O", 0.2554, 0.9486, 0.7412], ["N", 0.2023, 0.4453, 0.7626], ["Ta", 0.3889, 0.7995, 0.6199], ["O", 0.2232, 0.5446, 0.6844], ["O", 0.1772, 0.7386, 0.5335], ["O", 0.8136, 0.8124, 0.7749], ["O", 0.3326, 0.8246, 0.8978], ["La", 0.7242, 0.4704, 0.8763], ["O", 0.9958, 0.3037, 0.7728], ["O", 0.3813, 0.0029, 0.8125], ["O", 0.4373, 0.4471, 0.8771], ["N", 0.3821, 0.2908, 0.9516], ["La", 0.6236, 0.4031, 0.5742], ["Ta", 0.2203, 0.2388, 0.9329], ["Ta", 0.6903, 0.7479, 0.9258], ["O", 0.5889, 0.0781, 0.9608], ["O", 0.3289, 0.3825, 0.4805], ["N", 0.545, 0.749, 0.943], ["La", 0.1557, 0.7989, 0.9188], ["Ta", 0.2836, 0.0803, 0.7163], ["O", 0.9059, 0.3996, 0.4946], ["O", 0.4565, 0.7666, 0.6701], ["O", 0.0843, 0.1435, 0.81], ["O", 0.4633, 0.7466, 0.5728], ["O", 0.5337, 0.4725, 0.5151], ["O", 0.6732, 0.6705, 0.8736], ["Ta", 0.0411, 0.4531, 0.771], ["O", 0.1476, 0.3249, 0.5217], ["Ta", 0.0164, 0.1345, 0.7581], ["La", 0.0999, 0.807, 0.7517], ["O", 0.0383, 0.0266, 0.6081], ["O", 0.9421, 0.1204, 0.8827], ["O", 0.6436, 0.3945, 0.6467], ["N", 0.8685, 0.7742, 0.6211], ["O", 0.248, 0.5953, 0.8568], ["O", 0.761, 0.99, 0.8181], ["O", 0.3657, 0.2263, 0.8349], ["Ta", 0.5072, 0.6191, 0.539], ["O", 0.1766, 0.2611, 0.8793], ["O", 0.7445, 0.0485, 0.6371], ["O", 0.8171, 0.2328, 0.6273], ["O", 0.2732, 0.6942, 0.6139], ["La", 0.2186, 0.0706, 0.8495], ["Ta", 0.4576, 0.4182, 0.9315], ["O", 0.0305, 0.6663, 0.8834], ["La", 0.6047, 0.8821, 0.5565], ["Ta", 0.0877, 0.4794, 0.6634], ["La", 0.8322, 0.6269, 0.7476], ["O", 0.3649, 0.168, 0.7519], ["O", 0.5529, 0.7197, 0.5015], ["O", 0.1022, 0.9763, 0.8943], ["Ta", 0.7818, 0.6581, 0.5885], ["O", 0.4853, 0.7692, 0.8277], ["La", 0.052, 0.2048, 0.6421], ["N", 0.8022, 0.4982, 0.6008], ["O", 0.8411, 0.0487, 0.9436], ["O", 0.3853, 0.541, 0.9512], ["O", 0.7728, 0.6004, 0.9415], ["O", 0.3502, 0.3699, 0.5649], ["La", 0.7523, 0.3078, 0.7763], ["Ta", 0.9888, 0.7596, 0.6539], ["O", 0.0083, 0.2421, 0.5729], ["O", 0.2744, 0.6956, 0.7476], ["O", 0.4177, 0.0561, 0.685], ["O", 0.891, 0.3908, 0.9766], ["O", 0.1503, 0.1388, 0.4812], ["N", 0.0844, 0.1628, 0.9571], ["Ta", 0.1521, 0.9487, 0.6323], ["O", 0.8053, 0.3023, 0.6988], ["La", 0.7431, 0.094, 0.8779], ["La", 0.5912, 0.9499, 0.6851], ["O", 0.3467, 0.5796, 0.5241], ["O", 0.764, 0.0125, 0.5577], ["Ta", 0.1337, 0.6618, 0.5795], ["O", 0.6753, 0.8853, 0.8945], ["La", 0.4275, 0.666, 0.8795], ["O", 0.8544, 0.1385, 0.7684], ["O", 0.9457, 0.1342, 0.6957], ["O", 0.6185, 0.3973, 0.7378], ["Ta", 0.7917, 0.1431, 0.681], ["Ta", 0.4694, 0.1325, 0.8141], ["La", 0.4049, 0.8359, 0.7698], ["O", 0.9109, 0.8765, 0.4877], ["O", 0.1686, 0.3521, 0.6553], ["O", 0.7771, 0.2752, 0.849], ["O", 0.2223, 0.1394, 0.5738], ["N", 0.992, 0.9757, 0.7631], ["O", 0.6455, 0.1478, 0.7001], ["O", 0.9623, 0.3997, 0.6418], ["O", 0.0113, 0.8994, 0.957], ["O", 0.1317, 0.6416, 0.9623], ["O", 0.1402, 0.5361, 0.4938], ["Ta", 0.1112, 0.1697, 0.5388], ["Ta", 0.9976, 0.0467, 0.9295], ["O", 0.4034, 0.5299, 0.7899], ["O", 0.9808, 0.6373, 0.5639], ["Ta", 0.3018, 0.5458, 0.7358], ["O", 0.0508, 0.6226, 0.6401], ["O", 0.1729, 0.3908, 0.9473], ["O", 0.5467, 0.0882, 0.861], ["O", 0.0206, 0.0436, 0.5264], ["O", 0.2086, 0.0784, 0.6605], ["O", 0.5062, 0.9975, 0.5192], ["La", 0.9894, 0.5214, 0.9377], ["O", 0.0944, 0.8717, 0.6786], ["O", 0.905, 0.4412, 0.8862], ["O", 0.014, 0.4918, 0.7145], ["O", 0.612, 0.4212, 0.9375], ["O", 0.7578, 0.2542, 0.5416], ["La", 0.2829, 0.4062, 0.8301], ["O", 0.4062, 0.2687, 0.6474], ["O", 0.0343, 0.6255, 0.7831], ["O", 0.6686, 0.7075, 0.6213], ["O", 0.5682, 0.8952, 0.7522], ["O", 0.5915, 0.1735, 0.5899], ["O", 0.4965, 0.5343, 0.6018], ["O", 0.7796, 0.7636, 0.5412], ["O", 0.1478, 0.7804, 0.823], ["O", 0.7812, 0.9906, 0.713], ["O", 0.7796, 0.8247, 0.9681], ["La", 0.3958, 0.105, 0.6103], ["La", 0.9748, 0.2904, 0.8516], ["Ta", 0.5482, 0.5126, 0.7654], ["O", 0.0837, 0.8118, 0.6048], ["Ta", 0.8355, 0.9683, 0.7664], ["O", 0.9534, 0.731, 0.7088], ["O", 0.8747, 0.4744, 0.7841], ["O", 0.575, 0.2026, 0.7826], ["O", 0.6194, 0.6368, 0.7463], ["La", 0.97, 0.435, 0.5625], ["N", 0.1627, 0.502, 0.5851], ["Ta", 0.7951, 0.416, 0.6558], ["O", 0.7767, 0.5416, 0.6862], ["O", 0.0848, 0.4622, 0.8305], ["Ta", 0.1087, 0.6371, 0.8366]]}, "definitions": "The barrier for holes is the channel's valence edge less the insulator's, and that for electrons is the insulator's conduction edge less the channel's. By our own rule, the glass's valence edge passes over one filled level for every 20 anions, which in oxides usually puts it 0.2 to 0.7 eV under the highest, and with nitrogen can put it further. Its conduction edge passes over up to as many empty levels that are spread over fewer than ten atoms.", "run_times": ["r²SCAN and HSE06 on the channel's crystal in our DFT code (8 atoms): 52 s on 16 vCPUs (AMD EPYC).", "melt, quench and vibrations of the glass with PET-MAD, 6 runs (93 atoms): 976 to 1,586 s each on 4 vCPUs (Intel Xeon).", "r²SCAN relaxation of the glass in our DFT code, 6 runs (93 atoms): 315 to 918 s each on 16 vCPUs (Intel Xeon).", "levels of the glass in our DFT code, once with HSE06 and twice with dielectric-dependent PBE0, 6 runs (93 atoms): 209 to 682 s each on 16 vCPUs (AMD EPYC, Intel Xeon).", "melt and quench of the insulator on the channel with PET-MAD, 10 runs (239 atoms): 629 to 1,453 s each on 16 vCPUs (AMD EPYC, Intel Xeon).", "r²SCAN relaxation of the stack in our DFT code, 10 runs (239 atoms): 342 to 2,094 s each on 16 vCPUs (AMD EPYC, Intel Xeon)."]}